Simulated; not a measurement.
{"title": "Selective deposition: binding and first reactions of benzaldehyde on bare Ru(0001)", "notation": "A star marks what is bound to the surface.", "series": [{"series": "Selective deposition: benzaldehyde on each surface", "what_changes": "the surface"}, {"series": "Selective deposition: each inhibitor on bare Ru(0001)", "what_changes": "the inhibitor"}], "method": {"slab": "The slab was cut from the bulk crystal, with 4 atomic layers. The lowest 2 are held at the bulk's places. For this record DFT relaxed all but the 32 held atoms of the slab's 64 (Ru₆₄), in a periodic cell of 10.79 by 10.79 Å at 120° (1.01 nm²) that is 27.5 Å high.", "dft": "Plane-wave PAW DFT, with a cutoff of 540 eV (around which the plane waves fade out), a 3×3 mesh of k-points shifted from Γ by 0.5 and 0.5 of a step, Gaussian smearing of 0.2 eV and a dipole correction. Each gas is one molecule in a box, at the same cutoff. Structures were converged on r²SCAN+rVV10's own forces, to 0.03 eV/Å unless a doubt says otherwise, by our optimiser, in which a learned potential only chooses the next point. Each energy is then a single point with a search for lower electronic states, magnetic ones included. The values in optB88-vdW, rev-vdW-DF2 and RPBE are such single points on r²SCAN+rVV10's structures, and not those methods' own minima or saddles. RPBE has no dispersion term, so can put a state that dispersion binds, as it does a large adsorbed molecule, far too high.", "search_for_poses": "Poses of the whole molecule were proposed by the learned potential PET-MAD-S 1.6.0 and another learned potential, from 240 starts and by brief heating. DFT relaxed 5 of the lowest. The bound state is the lowest that stayed whole, of those and of the reactions' own starts, and a lower one may exist.", "search_for_reactions": "The sorts of reaction were chosen by rule, from the molecule's groups and the face's sites. Each was searched with the potential PET-MAD (PET-MAD-S 1.6, learned from r²SCAN without spin), with D3(BJ) added, from many docked starts at a few sites of each kind and from the lowest poses, by climbing from half-made bonds and by driving them. DFT followed the likeliest paths of the likeliest sorts, going by their tops and by how firmly their products are held. A product is its own path's, and a lower one may lie at another site. A saddle has a negative curvature in DFT, and was followed down on both sides. No barrier was searched for between the gas, the bound state and a path's own start. A lower path, or another reaction altogether, may exist.", "warnings": "The optimiser's points go through the program's interface for dynamics, which can warn of a trajectory's energy whenever the search jumps to an unrelated structure. A real change of electronic state at a given structure shows against its single point, and is then listed as a doubt.", "states": "All of these are r²SCAN+rVV10's, unless a key names another method. An atom's number is its place in the cell, and a bonded neighbour is any atom within about 1.3 times the sum of the covalent radii, which at a saddle can be a mere contact. Energies count from the surface before the step, with any arriving gas far away. An imaginary wavenumber is from DFT's curvature along a direction that the optimiser's model gave, so its size is a lower limit. Where a molecule has no bound empty level, its LUMO is a state of its box. A d band's centre is taken from 10 eV below the Fermi level to 5 eV above. The dipole is the whole cell's, and is positive where its positive end is on top. Lists of vibrations hold the other atoms still, and so can give a smaller imaginary one. Positions are those of the molecule and the atoms that hold it, with the vacuum along +z."}, "known_errors": ["This method's transition states missed our check against measurements: r²SCAN+rVV10 put 18 of 19, mostly of small molecules on silicon and metals, lower against the gas than experiments do, and was off by 0.38 eV on average (76% of their mean size, or 3.7 decades in a rate at 250 °C), and rev-vdW-DF2 by 0.30 eV (59%). A second check judged r²SCAN+rVV10's mean errors by pass marks that we fixed beforehand. Its measurements are mostly of small molecules, and its desorptions mostly of weakly bound ones, near 200 K. The 55 free-energy barriers to desorption from metals were 22% off, mostly too high, which passes, but is no better than guessing one value for all (rev-vdW-DF2 was 30% off, mostly too low, and misses). Without Au and Ag r²SCAN+rVV10's error is 32%, which would miss. The 31 on bare oxides and graphite were 18% off, which passes (rev-vdW-DF2 was 29% off, and misses). The 20 prefactors of desorption were 1.5 decades off, mostly too high, which only just passes, but is no better than guessing one value for all. The 16 free-energy barriers to a first reaction on metals were 26% off, mostly too low, which misses (rev-vdW-DF2 was 26% off, mostly too low, and misses). The 14 free-energy barriers to a layer's decomposition on metals were 51% off, mostly too high, which misses, and is no better than guessing one value for all (rev-vdW-DF2 was 50% off, and misses). The worst was four times too high, in a perfect layer that left its fragments no free site, and 3 more layers gave no value. The 10 chances that a precursor reacts at a collision were 4.2 decades off, too high in 8, which misses, and is no better than guessing one value for all (rev-vdW-DF2 was 4.0 decades off, too high in 8, and misses). About half of those references are our estimates from the dose that saturates a face, whereas the calculation is for its best site. The 12 chances that H₂ or CH₄ reacts at a collision with a metal were 1.6 decades off, too high in 12, which passes (rev-vdW-DF2 was 1.0 decades off, too high in 10, and passes). The 43 full layers' densities were 27% off, which misses. On metals the outcome was right for 42 of 43 molecules that react on heating, and 18 of 27 that leave whole, which misses. Another 5 of its slowest cases hadn't ended. No rate was checked for a precursor of Mo, Ru or Hf, on a native oxide, or for any precursor on a layer.", "In r²SCAN+rVV10, 39 bound states moved by 0.02 eV on average (1% of the binding), and by 0.2 eV at most. The tops of 34 fastest reactions moved by 0.11 eV (11% of the barrier): four were lower by 0.1 to 0.5 eV, and three were higher, the worst by 0.8 and 1.2 eV. Once a slower reaction's top fell by 0.5 eV, which made it the fastest. Both searches share their potentials and their rules for sites, so they can miss the same path.", "Outside the rates, energies are electronic ones, extrapolated to no smearing, with no zero-point, thermal or entropy terms and no spin–orbit coupling. They hold for this slab and coverage, and the slab's size wasn't varied for this case.", "The face is one ideal slab, without steps, defects or impurities other than any that its description names, and it carries one such molecule in each cell.", "These are calculated steps on ideal slabs, and no forecast of whether or where a film grows, even where the methods agree. A rule that we built on such steps called 22 of 50 published cases of selective deposition rightly (44%), where always saying “no selectivity” gets 25."], "binding": {"value": {"quantity": "adsorption energy, which is negative where it binds. With its sign turned it's the barrier to desorption, if none lies in the way of adsorption", "eV": {"r²SCAN+rVV10": -3.85, "optB88-vdW": -3.06, "rev-vdW-DF2": -3.34, "RPBE": -1.01}, "agreement": "The slab's 3 methods with dispersion agree on the sign, and span 0.79 eV, or 21% of r²SCAN+rVV10's value. RPBE, without dispersion, has the same sign as r²SCAN+rVV10."}, "relaxed_poses_above_the_lowest_in_r²SCAN+rVV10_eV": "0.00, 0.01, 0.07, 0.22, 0.34. These are the relaxations' own energies, before any search for a lower magnetic state.", "held_by": "7 bonds between its C and the face's Ru and 1 bond between its O and the face's Ru", "shortest_distances_Å": {"its C to the face's Ru": 2.13, "its O to the face's Ru": 2.17}, "its_most_stretched_bond": "O–C, by 12%", "states": {"the surface alone": {"bonded_neighbours_Å": {"Ru52": "9 Ru at 2.57 to 2.70", "Ru64": "9 Ru at 2.57 to 2.70"}, "bader_charges_e": {"Ru52": -0.06, "Ru64": -0.06}, "work_function_eV": 5.15, "d_band_centres_from_the_fermi_level_eV": {"Ru52": -1.65, "Ru64": -1.65}, "dipole_e_Å": 0.02}, "the free molecule": {"bonded_neighbours_Å": {"O65": "C66 1.21", "C66": "H73 1.11, O65 1.21, C67 1.47", "C68": "H74 1.08, C69 1.38, C67 1.40"}, "bader_charges_e": {"O65": -1.16, "C66": 1.07, "C68": 0.0}, "homo_lumo_gap_eV": {"r²SCAN+rVV10": 3.49}}, "the bound molecule": {"bonded_neighbours_Å": {"Ru52": "C68 2.13, C69 2.49, 9 Ru at 2.55 to 2.81", "Ru64": "C66 2.15, C67 2.52, 9 Ru at 2.55 to 2.74", "O65": "C66 1.36, Ru49 2.17", "C66": "H73 1.09, O65 1.36, C67 1.45, Ru64 2.15", "C68": "H74 1.09, C69 1.44, C67 1.45, Ru52 2.13"}, "bader_charges_e": {"Ru52": 0.11, "Ru64": 0.11, "O65": -1.08, "C66": 0.51, "C68": -0.12, "sum over the atoms from the gas": -0.91}, "work_function_eV": 4.22, "dipole_e_Å": 0.52}}, "vibrations": {"method": "r²SCAN+rVV10, harmonic, with imaginary wavenumbers written as negative", "moving_atoms": "C7H6O", "zero_point_energy_less_the_reactants_eV": -0.06, "wavenumbers_per_cm": [3140, 3131, 3130, 3121, 3059, 3047, 1465, 1423, 1410, 1377, 1364, 1338, 1268, 1193, 1137, 1125, 1085, 991, 989, 925, 894, 878, 843, 801, 792, 773, 737, 648, 598, 574, 533, 494, 474, 420, 373, 327, 294, 269, 222, 132, 104, 80]}, "positions_Å": "Ru49 1.29 0.80 12.33; Ru51 4.03 -3.89 12.35; Ru52 2.72 -1.50 12.29; Ru63 1.32 -3.93 12.39; Ru64 -0.02 -1.57 12.27; O65 0.26 0.31 14.18; C66 0.13 -1.04 14.35; C67 1.28 -1.91 14.40; C68 2.63 -1.40 14.42; C69 3.75 -2.30 14.41; C70 3.58 -3.73 14.48; C71 2.21 -4.23 14.53; C72 1.09 -3.36 14.51; H73 -0.76 -1.35 14.90; H74 2.78 -0.38 14.77; H75 4.72 -1.89 14.67; H76 4.35 -4.31 14.97; H77 2.06 -5.25 14.88; H78 0.13 -3.71 14.88"}, "reactions": [{"sort": "scission of one of its C–H bonds", "equation": "benzaldehyde → C₇H₅O* + H*, by C–H scission", "reacting_bonds": {"where_the_path's_search_began": "at a C bonded to one C, one H and one O, over one Ru atom", "bonds_to_break": ["C66–H73"], "pairs_that_the_search_drew_together": ["H73–Ru64", "C66–Ru64"]}, "outcome": "One saddle was found on the path.", "values": [{"quantity": "barrier, from the bound molecule to the highest saddle", "eV": {"r²SCAN+rVV10": 0.44, "optB88-vdW": 0.54, "rev-vdW-DF2": 0.46, "RPBE": 0.44}, "agreement": "The slab's 3 methods with dispersion span 0.10 eV, or 23% of r²SCAN+rVV10's value."}, {"quantity": "energy of the highest saddle, from the reactants apart", "eV": {"r²SCAN+rVV10": -3.41, "optB88-vdW": -2.53, "rev-vdW-DF2": -2.88, "RPBE": -0.57}, "agreement": "The slab's 3 methods with dispersion agree on the sign, and span 0.88 eV, or 26% of r²SCAN+rVV10's value. RPBE, without dispersion, has the same sign as r²SCAN+rVV10."}, {"quantity": "reaction energy with all the products on the surface, from the reactants apart", "eV": {"r²SCAN+rVV10": -3.93, "optB88-vdW": -3.03, "rev-vdW-DF2": -3.39, "RPBE": -1.07}, "agreement": "The slab's 3 methods with dispersion agree on the sign, and span 0.90 eV, or 23% of r²SCAN+rVV10's value. RPBE, without dispersion, has the same sign as r²SCAN+rVV10."}], "notes": ["In the potential, 1 of the 19 paths that were found reached the product with no saddle."], "states": [{"state": "the path's start", "is": "a minimum", "energy_eV": -3.56, "lengths_Å": {"C66–H73": 1.16, "H73–Ru64": 1.98, "C66–Ru64": 2.35}, "bonded_neighbours_Å": {"Ru64": "H73 1.98, C66 2.35, 9 Ru at 2.56 to 2.77", "C66": "H73 1.16, O65 1.30, C67 1.44, Ru64 2.35, Ru52 2.49, Ru49 2.52", "H73": "C66 1.16, Ru64 1.98"}, "bader_charges_e": {"Ru64": 0.02, "C66": 0.63, "H73": 0.0, "sum over the atoms from the gas": -0.85}, "work_function_eV": 4.26, "dipole_e_Å": 0.5, "other_bonds_since_the_reactants": "Ru49–O65, Ru49–C66, Ru51–C69, Ru51–C70, Ru52–C66, Ru52–C67, Ru52–C68, Ru63–C71 and 1 more formed"}, {"state": "the saddle", "is": "a saddle", "energy_eV": -3.41, "lengths_Å": {"C66–H73": 1.54, "H73–Ru64": 1.68, "C66–Ru64": 2.09}, "imaginary_wavenumber_per_cm": 723, "bonded_neighbours_Å": {"Ru64": "H73 1.68, C66 2.09, 9 Ru at 2.61 to 2.79", "C66": "O65 1.28, C67 1.46, Ru64 2.09, Ru52 2.35, Ru49 2.46", "H73": "Ru64 1.68"}, "bader_charges_e": {"Ru64": 0.09, "C66": 0.6, "H73": -0.07, "sum over the atoms from the gas": -0.93}, "work_function_eV": 4.31, "dipole_e_Å": 0.47, "other_bonds_since_the_reactants": "Ru49–O65, Ru49–C66, Ru51–C69, Ru51–C70, Ru52–C66, Ru52–C67, Ru52–C68, Ru63–C71 and 1 more formed"}, {"state": "the path's end", "is": "a minimum", "energy_eV": -3.93, "lengths_Å": {"C66–H73": 2.87, "H73–Ru64": 1.83, "C66–Ru64": 2.05}, "bonded_neighbours_Å": {"Ru64": "H73 1.83, C66 2.05, 9 Ru at 2.62 to 2.78", "C66": "O65 1.28, C67 1.47, Ru64 2.05, Ru52 2.34, Ru49 2.41", "H73": "Ru64 1.83, Ru60 1.90, Ru59 1.95"}, "bader_charges_e": {"Ru64": 0.2, "C66": 0.55, "H73": -0.28, "sum over the atoms from the gas": -1.18}, "work_function_eV": 4.38, "dipole_e_Å": 0.43, "other_bonds_since_the_reactants": "Ru49–O65, Ru49–C66, Ru51–C69, Ru51–C70, Ru52–C66, Ru52–C67, Ru52–C68, Ru59–H73 and 3 more formed"}], "vibrations_at_its_top": {"method": "r²SCAN+rVV10, harmonic, with imaginary wavenumbers written as negative", "moving_atoms": "C7H6ORu", "zero_point_energy_less_the_reactants_eV": -0.19, "wavenumbers_per_cm": [3153, 3148, 3142, 3133, 3121, 1805, 1460, 1440, 1408, 1385, 1362, 1358, 1260, 1151, 1145, 1122, 1000, 982, 932, 881, 863, 831, 812, 801, 772, 665, 648, 628, 573, 541, 499, 482, 434, 394, 365, 295, 274, 247, 216, 193, 160, 140, 107, 76, -728]}, "positions_Å": {"the saddle": "Ru49 6.73 10.16 12.34; Ru51 9.49 5.44 12.40; Ru52 8.10 7.77 12.40; Ru63 6.73 5.41 12.37; Ru64 5.31 7.79 12.39; O65 6.64 9.59 14.38; C66 6.50 8.37 14.01; C67 7.36 7.27 14.42; C68 8.77 7.51 14.52; C69 9.66 6.36 14.53; C70 9.15 5.04 14.54; C71 7.72 4.82 14.51; C72 6.81 5.91 14.48; H73 5.03 7.88 14.04; H74 9.13 8.46 14.88; H75 10.68 6.52 14.86; H76 9.78 4.23 14.89; H77 7.35 3.85 14.84; H78 5.82 5.79 14.89", "the path's end": "Ru49 6.72 10.16 12.34; Ru51 9.49 5.45 12.40; Ru52 8.11 7.77 12.39; Ru59 4.02 5.43 12.32; Ru60 2.68 7.79 12.31; Ru63 6.74 5.41 12.37; Ru64 5.34 7.81 12.39; O65 6.63 9.60 14.38; C66 6.49 8.39 13.97; C67 7.36 7.29 14.41; C68 8.76 7.52 14.52; C69 9.65 6.38 14.53; C70 9.13 5.05 14.54; C71 7.70 4.84 14.52; C72 6.81 5.94 14.48; H73 4.03 7.04 13.41; H74 9.13 8.48 14.87; H75 10.68 6.53 14.86; H76 9.76 4.24 14.89; H77 7.33 3.87 14.85; H78 5.80 5.82 14.86"}}], "rates": {"about": "Rates are by transition-state theory, from each named method's energies on r²SCAN+rVV10's structures, with a value for each temperature. The spread is the range of the methods' logarithms. rev-vdW-DF2 and optB88-vdW are close kin, so their agreement shows little. Gases are ideal, with their translation, rigid rotation, symmetry number and spin. Calculated vibrations are r²SCAN+rVV10's harmonic ones, of the whole molecule and of the surface's light atoms that it engages. A small imaginary one counts as real, and any under 50 cm⁻¹ is raised to that. Every site is taken to cover 0.2 nm², to match the calculated one, to ignore its neighbours and to trap each molecule that strikes it while it's empty. Desorption follows from that by detailed balance. “At once” marks a constant over kT/h, about 10¹³ s⁻¹, where this theory fails and no spread is given. A reaction's rate is how fast an unreacted site is converted for good, if that were its only reaction. A product can fall back until its by-product leaves, or until a further step uses it up, which is assumed to take a second. Only the time that a site spends unreacted is counted, so a rate can exceed that step's. An H atom that splits off an arriving molecule on a metal is assumed not to return. The rate includes the wait for a molecule, so it can't exceed the collisions, and methods that all reach that limit may still differ on the barrier. Tunnelling, other conformers and a weakly bound molecule's free gliding are left out, so the spread isn't the whole error. These are single steps on an ideal face, and not rates of growth.", "celsius": [150, 250, 350, 450], "gas_pressure_Pa": 10, "log10_collisions_with_a_site_per_second": [4.4, 4.3, 4.3, 4.3], "the_whole_molecule": {"vibrations": "calculated", "entropy_of_adsorption_J_per_mol_K_at_250_C_and_1_bar": -222, "desorption": {"log10_prefactor_per_second_at_250_C": 19.7, "arrhenius_activation_energy_eV_at_250_C": {"r²SCAN+rVV10": 3.85, "rev-vdW-DF2": 3.35, "optB88-vdW": 3.07}, "log10_rate_constant_per_second": {"r²SCAN+rVV10": [-26.2, -17.4, -11.5, -7.2], "rev-vdW-DF2": [-20.2, -12.6, -7.4, -3.7], "optB88-vdW": [-16.9, -9.9, -5.1, -1.8], "spread": [9.3, 7.5, 6.4, 5.4]}}, "log10_share_of_sites_taken_if_it_did_not_react": {"r²SCAN+rVV10": [0.0, 0.0, 0.0, 0.0], "rev-vdW-DF2": [0.0, 0.0, 0.0, 0.0], "optB88-vdW": [0.0, 0.0, 0.0, 0.0], "spread": [0.0, 0.0, 0.0, 0.0]}}, "reactions": [{"equation": "benzaldehyde → C₇H₅O* + H*, by C–H scission", "note": "By r²SCAN+rVV10 at 150 °C its H could return within a second, so its rate holds only if that H is carried off.", "vibrations": "calculated", "over_its_transition_state_from_the_bound_molecule": {"log10_prefactor_per_second_at_250_C": 13.1, "arrhenius_activation_energy_eV_at_250_C": {"r²SCAN+rVV10": 0.34, "rev-vdW-DF2": 0.37, "optB88-vdW": 0.44}, "log10_rate_constant_per_second": {"r²SCAN+rVV10": [9.0, 9.8, 10.3, 10.7], "rev-vdW-DF2": [8.7, 9.5, 10.1, 10.5], "optB88-vdW": [7.8, 8.8, 9.5, 10.0], "spread": [1.2, 1.0, 0.8, 0.7]}}, "log10_reverse_rate_constant_per_second": {"r²SCAN+rVV10": [6.7, 7.9, 8.7, 9.3], "rev-vdW-DF2": [6.8, 8.0, 8.9, 9.4], "optB88-vdW": [6.9, 8.1, 8.9, 9.5], "spread": [0.2, 0.2, 0.2, 0.2]}, "log10_chance_that_a_colliding_molecule_reacts_before_it_leaves": {"r²SCAN+rVV10": [0.0, 0.0, 0.0, 0.0], "rev-vdW-DF2": [0.0, 0.0, 0.0, 0.0], "optB88-vdW": [0.0, 0.0, 0.0, 0.0], "spread": [0.0, 0.0, 0.0, 0.0]}, "log10_rate_per_site_per_second": {"r²SCAN+rVV10": [4.4, 4.3, 4.3, 4.3], "rev-vdW-DF2": [4.4, 4.3, 4.3, 4.3], "optB88-vdW": [4.4, 4.3, 4.3, 4.3], "spread": [0.0, 0.0, 0.0, 0.0]}}]}, "run_times": ["placing of the adsorbate's starts, by geometry alone: 3 s on 4 vCPUs (AMD EPYC).", "relaxations with a learned potential, and not DFT, 2 runs (78 atoms): 2 to 20 s each on one shared H100.", "anneals by molecular dynamics, and relaxations with a learned potential, and not DFT, 2 runs (78 atoms): 56 to 73 s each on one shared H100.", "search for poses with the learned potential PET-MAD-S 1.6.0 and D3 (78 atoms): 705 s on 16 vCPUs (Intel Xeon).", "r²SCAN+rVV10 relaxation, with the learned potential PET-MAD choosing the steps, 7 runs (64 to 78 atoms): 103 to 484 s each on 16 vCPUs (AMD EPYC).", "r²SCAN+rVV10 single point, with a search for lower electronic states, 6 runs (64 to 78 atoms): 755 to 962 s each on 16 vCPUs (AMD EPYC).", "r²SCAN+rVV10 relaxation of a molecule in the DFT code, with the learned potential PET-MAD choosing the steps (14 atoms): 24 s on 8 vCPUs (AMD EPYC).", "r²SCAN+rVV10 single point of a molecule in the DFT code, with a search for lower electronic states (14 atoms): 40 s on 8 vCPUs (AMD EPYC).", "search for the step's paths with the learned potential PET-MAD and D3(BJ) (78 atoms): 3,071 s on 16 vCPUs (AMD EPYC).", "r²SCAN+rVV10 search for saddles and their ends in the DFT code, with the learned potential PET-MAD choosing the steps (78 atoms): 3,400 s on 16 vCPUs (AMD EPYC).", "rev-vdW-DF2 single point of a molecule in the DFT code, with a search for lower electronic states (14 atoms): 34 s on 8 vCPUs (AMD EPYC).", "optB88-vdW single point of a molecule in the DFT code, with a search for lower electronic states (14 atoms): 40 s on 8 vCPUs (Intel Xeon).", "RPBE single point of a molecule in the DFT code, with a search for lower electronic states (14 atoms): 19 s on 8 vCPUs (AMD EPYC).", "rev-vdW-DF2 single point, with a search for lower electronic states, 2 runs (64 to 78 atoms): 224 to 575 s each on 16 vCPUs (AMD EPYC).", "optB88-vdW single point, with a search for lower electronic states, 2 runs (64 to 78 atoms): 247 to 429 s each on 16 vCPUs (AMD EPYC).", "RPBE single point, with a search for lower electronic states, 2 runs (64 to 78 atoms): 226 to 423 s each on 16 vCPUs (AMD EPYC).", "rev-vdW-DF2 single points on 3 structures in the DFT code, with a search for lower electronic states (78 atoms): 1,436 s on 16 vCPUs (Intel Xeon).", "optB88-vdW single points on 3 structures in the DFT code, with a search for lower electronic states (78 atoms): 1,140 s on 16 vCPUs (AMD EPYC).", "RPBE single points on 3 structures in the DFT code, with a search for lower electronic states (78 atoms): 1,362 s on 16 vCPUs (Intel Xeon).", "r²SCAN+rVV10 force constants by finite differences in the DFT code, 5 runs (64 to 78 atoms): 326 to 5,479 s each on 16 vCPUs (AMD EPYC).", "r²SCAN+rVV10 force constants by finite differences in the DFT code (14 atoms): 543 s on 8 vCPUs (AMD EPYC)."]}